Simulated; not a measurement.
{"formula": "Rb2KTlI4", "space_group": "P2/m", "property": "refractive index and optical absorption", "method": {"name": "r²SCAN+rVV10 by independent particles, moved to HSE06's gap, without excitons, local fields, phonons or spin–orbit coupling", "program": "dft", "known_error": "In our tests on 54 crystals with direct gaps over 1.2 eV, it missed the refractive index measured below the gap by 3% on average, while Abbe numbers were about a quarter too high, and absorption near the edge was often only half the measured."}, "notes": ["If p, d or f levels of Tl and I form a band edge, spin–orbit coupling mixes them, which can shrink the spread between polarisations.", "The onsets share the error of HSE06's gap. In our tests on ten halides of Tl or Pb, HSE06 without spin–orbit coupling missed the measured gap by 0.3 eV on average, either way.", "In our tests on five halides of Tl or Pb, HSE06's gap with the coupling was 0.4 to 1.0 eV narrower than the measured one.", "Coordinates of k are in the reciprocal axes of the conventional cell.", "The remaining notes are on the crystal's structure and ground state.", "Without spin–orbit coupling, the gap in r²SCAN+rVV10 of a halide of Tl or Pb is typically about 10% too narrow.", "With spin–orbit coupling a gap in r²SCAN+rVV10 is usually too narrow, so it needn't be nearer the real one than the gap without."], "caution": "Some of these results are doubtful; see the notes after them.", "structure": {"cell": {"a": 8.747, "b": 5.044, "c": 8.756, "beta": 109.39}, "sites": [["Rb", "1a", 0, 0, 0], ["Rb", "1f", 0, 0.5, 0.5], ["K", "1e", 0.5, 0.5, 0], ["Tl", "1g", 0.5, 0, 0.5], ["I", "2m", 0.2622, 0, 0.7542], ["I", "2n", 0.2618, 0.5, 0.2535]], "relaxed_in": "r²SCAN+rVV10", "starting_structure": "a calculated one from the Alexandria database"}, "values": {"refractive_index_at_long_wavelengths": 1.86, "electronic_permittivity": 3.44, "refractive_index_at_589_nm": 1.92, "refractive_index_at_589_nm_by_polarisation": {"perpendicular to the bc plane": 1.91, "along c": 1.92, "along b": 1.92}, "birefringence_at_long_wavelengths": 0.008, "birefringence_at_589_nm": 0.011, "abbe_number": 19, "onset_of_direct_absorption_at_1_per_μm_eV": 4.31, "onset_above_band_gap_eV": 0.07, "onset_of_direct_absorption_at_10_per_μm_eV": 4.76, "direct_absorption_at_589_nm_per_μm": 0, "efficiency_of_an_ideal_solar_cell_0.5_μm_thick_by_direct_absorption_percent": 0.0}, "ground_state": {"method": "r²SCAN+rVV10", "program": "dft", "energy_above_hull_meV_per_atom": 9, "magnetic_order": "none"}, "notes_on_the_results": {"notes": ["Every transition is moved up by 0.41 eV, which makes the least direct gap 4.28 eV, as in HSE06. The band gap in HSE06 is 4.24 eV, and without phonons nothing is absorbed between the two.", "The transition across r²SCAN+rVV10's least direct gap, at the zone-boundary point k = (0, 0, 0.5), is allowed: its Kane energy 2|p|²/m is 1.27 eV, as a mean over polarisations.", "Some polarisation reaches 1 per μm at 4.28 eV, and at 4.58 eV all of them do, a spread of 0.30 eV. The first polarisation lies at 54° from a and the last along b, 90° apart.", "Up to 11 eV, the mean ε₂, smoothed by 0.1 eV, has peaks of 6.2 at 5.7 eV and 4.0 at 7.6 eV.", "Spin–orbit coupling, which is left out, narrows the least direct gap by 0.39 eV, and may move the onsets by as much."]}, "run_times": {"this_property": ["HSE06 single point with band energies (8 atoms, 18 k-points, bands at 7 k-points): 19 s on 16 vCPUs (Intel Xeon).", "r²SCAN+rVV10 single point with independent-particle optics (8 atoms, 54 k-points, 114 bands, k·p interpolation between the k-points): 85 s on 4 vCPUs (Intel Xeon).", "r²SCAN+rVV10 single point with independent-particle optics (8 atoms, 54 k-points, 1 k-point for the optics, 27 empty bands): 49 s on 4 vCPUs (Intel Xeon).", "Together these used 14 vCPU-minutes."]}}